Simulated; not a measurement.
{"formula": "LaBi3Se6", "space_group": "P2_1/m", "property": "band gap", "method": {"name": "HSE06, without phonons or spin–orbit coupling, but for the values that name the coupling", "program": "dft", "known_error": "In our tests on 56 compounds of Tl, Pb or Bi, HSE06 without spin–orbit coupling missed the measured gap by 0.5 eV on average, and was usually too wide."}, "notes": ["The change that spin–orbit coupling makes to the gap is from HSE06 made self-consistent with it.", "HSE06's band edges weren't searched for again with the coupling, so its gap with that may really be narrower.", "The gap with the coupling is the one to compare with measurement.", "In our tests on 16 gaps under 4 eV, HSE06 with the coupling was 0.2 eV narrower than measured on average, and it can be 1 eV narrower in an ionic crystal.", "Coordinates of k are in the reciprocal axes of the conventional cell."], "caution": "The crystal's structure or ground state is in some doubt; see the notes after the results.", "values": {"band_gap_eV": 1.57, "gap_type": "indirect", "valence_top_at": "zone-boundary point k = (0, 0, 0.5)", "conduction_bottom_at": "zone-boundary point k = (0.5, 0, 0)", "least_direct_gap_eV": 1.62, "least_direct_gap_at": "zone-boundary point k = (0, 0, 0.5)", "band_gap_with_spin_orbit_eV": 0.8, "least_direct_gap_with_spin_orbit_eV": 1.01}, "structure": {"cell": {"a": 12.213, "b": 4.164, "c": 12.117, "beta": 108.36}, "sites": [["La", "2e", 0.1918, 0.25, 0.0419], ["Bi", "2e", 0.3385, 0.25, 0.4434], ["Bi", "2e", 0.5978, 0.25, 0.1505], ["Bi", "2e", 0.9711, 0.25, 0.6905], ["Se", "2e", 0.1193, 0.25, 0.4758], ["Se", "2e", 0.2439, 0.25, 0.8015], ["Se", "2e", 0.5723, 0.25, 0.3958], ["Se", "2e", 0.6065, 0.25, 0.9229], ["Se", "2e", 0.7701, 0.25, 0.7508], ["Se", "2e", 0.9669, 0.25, 0.1111]], "relaxed_in": "r²SCAN+rVV10", "starting_structure": "a calculated one from the Alexandria database"}, "ground_state": {"method": "r²SCAN+rVV10", "program": "dft", "energy_above_hull_meV_per_atom": 3, "band_gap_eV": 1.3, "band_gap_with_spin_orbit_eV": 0.58, "magnetic_order": "none"}, "notes_on_the_results": {"notes": ["The remaining notes are on the crystal's structure and ground state.", "The ground state's band edges weren't searched for again with spin–orbit coupling, so its gap with that may be too wide."]}, "run_times": {"this_property": ["HSE06 single point with band energies (20 atoms, 36 k-points, bands at 6 k-points): 54 s on 32 vCPUs (AMD EPYC).", "HSE06 single point with band energies (20 atoms, 8 k-points, bands at 2 k-points): 28 s on 16 vCPUs (AMD EPYC).", "HSE06+SOC single point with band energies (20 atoms, 8 k-points, bands at 2 k-points): 2.5 min on 32 vCPUs (AMD EPYC).", "Together these used 2.0 vCPU-hours."]}}